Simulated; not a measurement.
{"formula": "KNaSO4", "space_group": "P3m1", "property": "large polarons", "method": {"name": "r²SCAN, by Fröhlich's model and Feynman's solution of it, from the band masses, the Born charges and the vibrations at Γ", "program": "dft", "known_error": "In our tests on six simple semiconductors and halides, the electrons' coupling lay within 20% of the value that follows from measurements in five (listed by Devreese, arXiv:cond-mat/0004497) and was half of it in CuCl (whose measured phonon we took from memory), and holes, edges of d or f bands and compounds of Pb, Bi or Po weren't tested."}, "notes": ["Masses are in electron masses, at the polar phonons' energy from each band edge, and α is the Fröhlich coupling. The model leaves out short-range forces, which can trap a carrier whatever its α.", "Here k is in the reciprocal vectors of the cell that is given.", "The remaining notes are on the crystal's structure and ground state.", "The gap in r²SCAN is typically 20 to 30% too narrow, by our tests."], "caution": "Some of these results are doubtful; see the notes after them.", "values": {"electron_frohlich_coupling": null, "electron_polaron_binding_meV": null, "electron_polaron_mass_m_e": null, "hole_frohlich_coupling": null, "hole_polaron_binding_meV": null, "hole_polaron_mass_m_e": null, "mean_longitudinal_polar_phonon_meV": null}, "structure": {"cell": {"a": 5.581, "c": 7.16}, "sites": [["K", "1a", 0, 0, 0], ["K", "1b", "1/3", "2/3", 0.3328], ["Na", "1a", 0, 0, 0.4988], ["Na", "1c", "2/3", "1/3", 0.7011], ["S", "1b", "1/3", "2/3", 0.7718], ["S", "1c", "2/3", "1/3", 0.2258], ["O", "1b", "1/3", "2/3", 0.9756], ["O", "1c", "2/3", "1/3", 0.0205], ["O", "3d", 0.1891, 0.8109, 0.6981], ["O", "3d", 0.8107, 0.1893, 0.2984]], "relaxed_in": "r²SCAN", "starting_structure": "a calculated one from the Materials Project"}, "ground_state": {"method": "r²SCAN", "program": "dft", "energy_above_hull_meV_per_atom": 14, "magnetic_order": "none"}, "notes_on_the_results": {"notes": ["A vibration at Γ is imaginary, at 110i cm⁻¹, so the crystal would distort. That vibration's kinetic energy is 100% O.", "ε∞ is 2.26. What follows is for the undistorted crystal, and leaves out any vibration that stays imaginary with the long wave's own field. By the others, 1/ε∞ − 1/ε₀, as a mean over directions, is 0.348. The longitudinal polar modes that screen most lie between 12 and 147 meV. One mean stands for them only roughly. Of all this, only ε∞ counts as a value.", "Electrons, at Γ: the conductivity mass is 0.55, and α uses ⟨√m⟩² = 0.55. Summed over the polar modes, α is 5.93, and with a mean phonon of 31 meV the length √(ħ/2mω) is 14.8 Å. The polaron is bound by 207 meV, and its mass is 3.6. The polaron's binding and mass are unsure, since so strongly coupled a carrier may well trap itself and hop, which a large polaron's model doesn't describe. None of these numbers for the electrons counts as a value, since the crystal would distort.", "Holes, at A: the conductivity mass is 5.0, and α uses ⟨√m⟩² = 7.1, over 2 bands. Summed over the polar modes, α is 21.20, and with a mean phonon of 31 meV the length √(ħ/2mω) is 4.1 Å. The polaron is bound by 1590 meV, and its mass is 26000. The bands' mixing, which is left out, would make the polaron heavier. By direction and band, the masses run from about 3.2 to 36 or more, so one mass stands for them only roughly. The polaron's binding and mass are unsure, since so strongly coupled a carrier may well trap itself and hop, which a large polaron's model doesn't describe. None of these numbers for the holes counts as a value, since the crystal would distort, and since in r²SCAN another valley at a point near k = (0.29, 0, 0.18), or a flat stretch of the band, lies within 0.05 eV of their edge, and the model leaves that out."]}, "run_times": {"this_property": ["r²SCAN DFPT Γ-point phonons, permittivity and Born charges with their ground state (14 atoms, 4×4×4 k-mesh, further k-points of its own for the field's response): 29 s on 16 vCPUs (AMD EPYC).", "r²SCAN single point with band energies, 4 runs (14 atoms, 4×4×4 k-mesh): from 14 s (bands at 12 k-points) to 31 s (bands at 56 k-points) on 4 vCPUs (Intel Xeon), summing to 87 s.", "Together these used 14 vCPU-minutes."]}}